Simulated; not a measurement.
{"formula": "C30H37NO6", "space_group": "P1", "property": "Bader charges", "method": {"name": "r²SCAN+rVV10, with Bader's analysis of the density", "program": "our DFT code", "known_error": "In our tests on over 100 crystals, our DFT code's and VASP's mean charges of an element differed by 0.01 e in the median, and by about 0.3 e at most, in perchlorates, where our DFT code's match a calculation with all the electrons."}, "notes": ["Sites are numbered by element in the order of the structure's list, and are given only where an element's atoms differ by 0.05 e or more.", "A Bader charge is not an oxidation state: in a salt it's usually smaller, and in an alloy it also counts how the atoms share the space.", "Our own script averages the atoms' charges, and gives any maximum of the density on a bond between two like atoms of a non-metal or metalloid to those atoms.", "The remaining notes are on the crystal's structure and ground state.", "In a crystal of molecules, the gap in r²SCAN+rVV10 was typically 35 to 45% narrower than by G₀W₀ in our tests."], "values": {"mean_charges_e": {"C": 0.22, "H": 0.04, "O": -1.18, "N": -1.0}, "charges_of_unlike_sites_e": {"C1": -0.05, "C2": 0.34, "C3": -0.04, "C4": 0.04, "C5": 0.31, "C6": 0.01, "C7": 0.59, "C8": 0.0, "C9": -0.03, "C10": -0.05, "C11": -0.07, "C12": 0.51, "C13": 0.03, "C14": 0.35, "C15": 0.02, "C16": -0.01, "C17": 0.44, "C18": -0.03, "C19": 0.0, "C20": 0.5, "C21": 1.6, "C22": 1.65, "C23": 0.42, "C24": 0.0, "C25": -0.02, "C26": 0.01, "C27": -0.03, "C28": 0.0, "C29": 0.03, "C30": 0.02, "H1": 0.03, "H2": 0.01, "H3": 0.04, "H4": 0.01, "H5": -0.02, "H6": 0.02, "H7": 0.06, "H8": 0.0, "H9": 0.0, "H10": 0.09, "H11": 0.62, "H12": 0.04, "H13": 0.04, "H14": 0.08, "H15": 0.01, "H16": 0.02, "H17": 0.02, "H18": 0.01, "H19": 0.0, "H20": 0.0, "H21": 0.0, "H22": 0.03, "H23": 0.09, "H24": -0.01, "H25": 0.05, "H26": 0.05, "H27": 0.03, "H28": 0.07, "H29": 0.01, "H30": 0.04, "H31": 0.01, "H32": -0.01, "H33": 0.0, "H34": 0.01, "H35": 0.1, "H36": 0.01, "H37": -0.01, "O1": -1.2, "O2": -1.13, "O3": -1.24, "O4": -1.14, "O5": -1.14, "O6": -1.23}, "mean_basin_volumes_Å3": {"C": 8.1, "H": 6.5, "O": 15.1, "N": 10.5}}, "structure": {"cell": {"a": 8.192, "b": 8.656, "c": 10.362, "alpha": 78.39, "beta": 67.97, "gamma": 61.96}, "sites": [["C", "1a", 0, 0, 0], ["C", "1a", -0.0015, 0.4451, 0.8515], ["C", "1a", 0.0637, 0.7477, 0.2129], ["C", "1a", 0.0633, 0.3386, 0.5019], ["C", "1a", 0.0681, 0.4235, 0.6153], ["C", "1a", 0.1084, 0.5597, 0.8192], ["C", "1a", 0.125, 0.6442, 0.6689], ["C", "1a", 0.1336, 0.0531, 0.3479], ["C", "1a", 0.1724, 0.8462, 0.9756], ["C", "1a", 0.2061, 0.7205, 0.0821], ["C", "1a", 0.2102, 0.5035, 0.5641], ["C", "1a", 0.2535, 0.157, 0.2875], ["C", "1a", 0.2669, 0.2343, 0.4013], ["C", "1a", 0.2969, 0.1926, 0.7592], ["C", "1a", 0.3081, 0.4471, 0.8388], ["C", "1a", 0.3559, 0.4653, 0.4413], ["C", "1a", 0.3827, 0.3438, 0.3408], ["C", "1a", 0.4174, 0.0319, 0.6698], ["C", "1a", 0.4239, 0.2809, 0.7543], ["C", "1a", 0.4655, 0.0054, 0.0767], ["C", "1a", 0.5, 0.5379, 0.3983], ["C", "1a", 0.6778, 0.1939, 0.1583], ["C", "1a", 0.7202, 0.6178, 0.2123], ["C", "1a", 0.7993, 0.5431, 0.8323], ["C", "1a", 0.8605, 0.029, 0.1327], ["C", "1a", 0.8638, 0.5863, 0.6769], ["C", "1a", 0.8915, 0.901, 0.2384], ["C", "1a", 0.9196, 0.738, 0.655], ["C", "1a", 0.9302, 0.1631, 0.4436], ["C", "1a", 0.9447, 0.2325, 0.5607], ["H", "1a", 0.0142, 0.1228, 0.6254], ["H", "1a", 0.0261, 0.6701, 0.8895], ["H", "1a", 0.0874, 0.651, 0.2967], ["H", "1a", 0.1252, 0.0037, 0.2629], ["H", "1a", 0.1869, 0.2647, 0.2183], ["H", "1a", 0.2111, 0.9397, 0.4069], ["H", "1a", 0.2799, 0.8234, 0.8724], ["H", "1a", 0.2529, 0.1435, 0.8667], ["H", "1a", 0.2838, 0.4123, 0.95], ["H", "1a", 0.3424, 0.6018, 0.063], ["H", "1a", 0.347, 0.6989, 0.6014], ["H", "1a", 0.326, 0.9813, 0.6556], ["H", "1a", 0.3485, 0.1228, 0.4581], ["H", "1a", 0.3512, 0.4178, 0.2474], ["H", "1a", 0.3934, 0.5223, 0.8117], ["H", "1a", 0.3852, 0.1233, 0.0228], ["H", "1a", 0.4123, 0.9076, 0.0855], ["H", "1a", 0.4952, 0.3101, 0.6464], ["H", "1a", 0.5096, 0.0575, 0.5683], ["H", "1a", 0.5159, 0.9293, 0.722], ["H", "1a", 0.5422, 0.187, 0.7947], ["H", "1a", 0.6207, 0.9535, 0.0152], ["H", "1a", 0.659, 0.7484, 0.2505], ["H", "1a", 0.702, 0.661, 0.8937], ["H", "1a", 0.7289, 0.4556, 0.8594], ["H", "1a", 0.7647, 0.6207, 0.0995], ["H", "1a", 0.7601, 0.6082, 0.6254], ["H", "1a", 0.7804, 0.9229, 0.34], ["H", "1a", 0.7992, 0.3151, 0.6284], ["H", "1a", 0.8438, 0.5295, 0.2484], ["H", "1a", 0.8207, 0.8401, 0.7317], ["H", "1a", 0.8498, 0.2723, 0.3835], ["H", "1a", 0.8463, 0.0861, 0.486], ["H", "1a", 0.9302, 0.7997, 0.551], ["H", "1a", 0.9724, 0.0983, 0.9173], ["H", "1a", 0.9957, 0.3787, 0.9538], ["H", "1a", 0.9846, 0.4498, 0.4411], ["O", "1a", 0.2055, 0.763, 0.6434], ["O", "1a", 0.4482, 0.0469, 0.2076], ["O", "1a", 0.5548, 0.5758, 0.4774], ["O", "1a", 0.5732, 0.5539, 0.2603], ["O", "1a", 0.5879, 0.2212, 0.296], ["O", "1a", 0.6187, 0.2919, 0.0677], ["N", "1a", 0.102, 0.3126, 0.7438]], "relaxed_in": "r²SCAN+rVV10", "starting_structure": "a measured one from the Crystallography Open Database"}, "ground_state": {"method": "r²SCAN+rVV10", "program": "our DFT code", "energy_above_hull_meV_per_atom": 168, "magnetic_order": "none"}, "notes_on_the_results": {"notes": ["The basins leave out 2% of the cell, where the density is under 0.001 electrons per bohr³.", "The remaining notes are on the crystal's structure and ground state.", "Its volume ends 5% smaller than in the measured structure from which it began. The calculation leaves out thermal and zero-point expansion."]}, "run_times": {"this_property": ["Our DFT code, r²SCAN+rVV10 single point with Bader charges (74 atoms, 75 k-points): 41 s on 16 vCPUs (AMD EPYC)."]}}